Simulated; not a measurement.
{"formula": "HfZr3Nb8", "space_group": "R3m", "property": "Bader charges", "method": {"name": "r²SCAN, with Bader's analysis of the density", "program": "our DFT code", "known_error": "In our tests on over 100 crystals, our DFT code's and VASP's mean charges of an element differed by 0.01 e in the median, and by about 0.3 e at most, in perchlorates, where our DFT code's match a calculation with all the electrons."}, "notes": ["A Bader charge is not an oxidation state: in a salt it's usually smaller, and in an alloy it also counts how the atoms share the space.", "Our own script averages the atoms' charges, and gives any maximum of the density on a bond between two like atoms of a non-metal or metalloid to those atoms.", "Electrons between the atoms, as in an electride, count as an atom's unless the density has a maximum there.", "The values leave out spin–orbit coupling."], "caution": "The crystal's structure or ground state is in some doubt; see the notes after the results.", "structure": {"cell": {"a": 5.544, "c": 27.147}, "sites": [["Hf", "3a", 0, 0, 0], ["Zr", "3a", 0, 0, 0.1248], ["Zr", "3a", 0, 0, 0.5001], ["Zr", "3a", 0, 0, 0.6254], ["Nb", "3a", 0, 0, 0.3128], ["Nb", "3a", 0, 0, 0.8123], ["Nb", "9b", 0.1664, 0.8336, 0.8964], ["Nb", "9b", 0.1669, 0.8331, 0.3954]], "relaxed_in": "r²SCAN", "starting_structure": "a calculated one from the Alexandria database"}, "values": {"mean_charges_e": {"Hf": 1.04, "Zr": 1.13, "Nb": -0.55}, "mean_basin_volumes_Å3": {"Hf": 18.0, "Zr": 17.2, "Nb": 21.4}}, "ground_state": {"method": "r²SCAN", "program": "our DFT code", "energy_above_hull_meV_per_atom": 63, "magnetic_order": "ferromagnetic", "kind_of_order_is_decided_in_this_method": false}, "notes_on_the_results": {"notes": ["The remaining notes are on the crystal's structure and ground state.", "The magnetic order is undecided, since the lowest states are too close to rank with confidence. DFT often gives a metal weak moments that the real one lacks, so this one's may not be real."]}, "run_times": {"this_property": ["Our DFT code, r²SCAN single point with Bader charges (12 atoms, 392 k-points, spin-polarised): 48 s on 16 vCPUs (AMD EPYC)."]}}